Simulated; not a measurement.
{"formula": "LiAgTe", "space_group": "F-43m", "property": "orbital make-up of the electronic states", "method": {"name": "r²SCAN, with Löwdin's projections of the states", "program": "our DFT code", "known_error": "In our tests on 61 crystals, our DFT code and VASP agreed within 0.05 eV on a centre and 1 point on a share nine times in ten, but another choice of orbitals often changes a share by 10 to 60% of itself, and typically moves a centre by 0.1 eV, or by 0.3 for an early metal's d and 0.7 for a metal's p."}, "notes": ["Our DFT code projects the states on free atoms' orbitals, made orthogonal by Löwdin's method, and our own script averages over energy, so counts and shares are approximate.", "A shell's centre is the mean energy of the middle 80% of its filled states, over all its element's atoms, and its marks are the means around their 10% and 90% points. Its count includes its share of the bonds, so a formally empty shell has one too.", "Energies are from the valence-band top, and states are counted down to −12 eV, or −17 for Te 5s and Te 5p. A shell may have gaps between its marks, so its centre is a mean and needn't be a level. Weight in a distant band can pull a mark far out, and the centre too.", "The shares of the highest filled and the lowest empty state are means over any states that are degenerate with them. Those within 0.3 eV can differ, since a flatter band nearby can outweigh that state.", "These states are calculated without spin–orbit coupling, which would split Te 5p.", "The remaining notes are on the crystal's structure and ground state.", "r²SCAN puts Cu's and Ag's filled d levels too high, so such a compound's gap is typically 0.6 to 1.1 eV too narrow, and can close.", "With spin–orbit coupling a gap in r²SCAN is usually too narrow, so it needn't be nearer the real one than the gap without."], "caution": "Some of these results are doubtful; see the notes after them.", "values": {"filled_shells": {"Ag 4d": {"electrons_per_atom": 9.9, "centre_eV": -4.86, "lower_mark_eV": -5.4, "upper_mark_eV": -3.4}, "Te 5s": {"electrons_per_atom": 1.8, "centre_eV": -11.53, "lower_mark_eV": -11.8, "upper_mark_eV": -8.4}, "Te 5p": {"electrons_per_atom": 4.9, "centre_eV": -2.92, "lower_mark_eV": -5.4, "upper_mark_eV": -1.0}}, "shares_within_0.3_eV_of_the_valence_band_top_percent": {"Te 5p": 80, "Ag 4d": 17, "the rest": 3}, "shares_within_0.3_eV_of_the_conduction_band_bottom_percent": {"Te 5s": 34, "Te 5p": 11, "Ag 4d": 1, "the rest": 54}, "shares_of_the_highest_filled_state_percent": {"Te 5p": 81, "Ag 4d": 18, "the rest": 1}, "shares_of_the_lowest_empty_state_percent": {"Te 5s": 40, "the rest": 60}}, "structure": {"cell": {"a": 6.508}, "sites": [["Li", "4a", 0, 0, 0], ["Ag", "4c", 0.25, 0.25, 0.25], ["Te", "4b", 0.5, 0.5, 0.5]], "relaxed_in": "r²SCAN", "starting_structure": "a calculated one from the Alexandria database"}, "ground_state": {"method": "r²SCAN", "program": "our DFT code", "energy_above_hull_meV_per_atom": 45, "magnetic_order": "none"}, "notes_on_the_results": {"notes": ["At the conduction-band bottom the band is so light that few k-points lie near it, so the shares within 0.3 eV of it may be off by 10 points.", "The rest of the states lies in shells that aren't named, such as most elements' outer s, or in no orbital, as between the atoms. At the conduction-band bottom it is so large that the named shells are a poor description. Most metals' empty p shells aren't projected on, so their neighbours' counts and shares take in part of that weight.", "The remaining notes are on the crystal's structure and ground state.", "Another structure of this formula, one from OQMD in space group F-43m too but with its atoms arranged differently, lies 34 meV per atom below the crystal."]}, "run_times": {"this_property": ["Our DFT code, r²SCAN single point with density of states (3 atoms, 8×8×8 k-mesh, 15×15×15 k-mesh for the density of states): 22 s on 4 vCPUs (Intel Xeon)."]}}